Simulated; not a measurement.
{"formula": "ZrCu4Al", "space_group": "P6/mmm", "property": "optical response and colour of a metal", "method": {"name": "r²SCAN", "program": "dft", "known_error": "In our tests on 21 metals, its reflectance near 633 nm missed the measured one by 4 percentage points in the median, but by 19 to 28 in copper, TiN and AuAl₂, and in an earlier test by 38 in VN."}, "notes": ["The spectrum is that of independent particles, without local fields or spin–orbit coupling. The free electrons' damping isn't calculated, but taken as 0.1 eV. The transitions between bands are smeared by 0.1 eV, and their lifetimes, which would smooth peaks and dips, are left out.", "A reflectance is a flat surface's at normal incidence, and the colour is that of its mirror reflection in daylight. They and ε are means over polarisations. The film is free-standing and has that mean ε, and the sunlight is AM1.5G. The sphere is far smaller than the wavelength, and a value for a range is a mean over photon energy. The dip is the lowest clear local minimum from 390 to 750 nm, and its place is only rough.", "r²SCAN puts the filled d bands of Cu too high, so any transitions from them begin too low, in a true metal by some tenths of an eV.", "The lowest plasmon is taken as the first energy at which ε₁ rises through zero with an ε₂ under 2, or under 5 if that zero is sharp. The strongest peak of energy loss can lie far higher. Over 8 eV ε₁ often grazes zero, so the plasmon can be many eV wide, and another zero could have counted. Its energy hasn't been tested against measurement."], "structure": {"cell": {"a": 4.13, "c": 5.751}, "sites": [["Zr", "1a", 0, 0, 0], ["Cu", "4h", "1/3", "2/3", 0.2768], ["Al", "1b", 0, 0, 0.5]], "relaxed_in": "r²SCAN", "starting_structure": "a calculated one from the Alexandria database"}, "values": {"unscreened_plasma_energy_of_free_electrons_eV": 5.17, "least_unscreened_plasma_energy_over_polarisations_eV": 4.82, "polarisation_of_plasmon_and_onset": "none, as they are those of the mean ε", "lowest_plasmon_eV": 14.55, "interband_onset_eV": null, "reflectance_percent": {"450 nm": 47, "550 nm": 43, "633 nm": 59, "650 nm": 62}, "permittivity_at_633_nm": {"ε1": -7.0, "ε2": 11}, "dip_in_reflectance": {"wavelength_nm": 510, "reflectance_percent": 42}, "interband_ε2": {"0.5 eV": 78, "0.75 eV": 33, "1 eV": 30, "1.25 eV": 36, "1.5 eV": 21, "2 eV": 10, "3 eV": 10, "5 eV": 8.1}, "plasmonic_quality_−ε1/ε2_at_633_nm": 0.63, "colour_CIELAB": {"L*": 74, "a*": 11, "b*": 1, "C*": 11}, "sunlight_absorbed_by_an_opaque_piece_percent": 36, "daylight_through_a_10_nm_film_percent": 38, "width_of_hyperbolic_range_eV": 0.0, "absorption_of_a_small_sphere_in_water_um2_per_um3": {"400 to 700 nm": 20, "700 to 1350 nm": 4.7}, "mean_interband_ε2_from_800_to_2500_nm": 36}, "ground_state": {"method": "r²SCAN", "program": "dft", "energy_above_hull_meV_per_atom": 113, "magnetic_order": "none"}, "notes_on_the_results": {"notes": ["The free electrons' plasma energy is 5.17 eV (5.3 across c and 4.8 along c). The mean ε₁ first rises through zero at 2.36 eV, but with an ε₂ of 12 that is too damped to count as a plasmon. The lowest zero that is sharp, or has little loss, is the plasmon at 14.55 eV. By axis, the lowest plasmons are: none under 8 eV (a zero at 2.27 eV is too damped) across c and 4.61 eV (a zero at 0.85 eV is too damped) along c.", "Up to 8 eV, the mean ε₂ of the transitions between bands has local peaks of 43 at 1.2 eV, 13 at 2.6 eV and 13 at 3.5 eV. It is already over 1 at 0.3 eV, the lowest energy that is looked at, so no onset is given. A clear window, in which it stays under 1 just above the plasmon, is looked for only where the plasmon lies under 5 eV.", "At 633 nm, depending on the polarisation, it reflects 56% across c and 66% along c, a contrast of 9 points by the unrounded values.", "Between 0.5 and 5 eV, a small sphere of it in water absorbs with its most prominent peak at 2.13 eV, where its cross-section for each volume is 25 μm² per μm³ and ε is −2.1 + 7.2i for the polarisation that absorbs most. By 5 eV that cross-section has risen further, to 51. The sphere's plasmon needs ε₁ near −3.5 and a small ε₂.", "From 2.27 eV to 3.71 eV, ε₁ is negative for one polarisation and positive for another, and that is the widest of several such stretches. But to count as hyperbolic it has to be larger in size than ε₂ in both, and no such range is 0.05 eV wide. Within that stretch it comes nearest at 3.12 eV, where ε is 5.6 + 11i across c and −7.6 + 10i along c."]}, "run_times": {"this_property": ["r²SCAN single point with independent-particle optics (6 atoms, 968 k-points, 79 bands, k·p interpolation between the k-points): 53 s on 4 vCPUs (Intel Xeon)."]}}